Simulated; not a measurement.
{"material": "amorphous SiO₂/largely crystalline HfO₂ with an oxide layer of Dy, at 10.9×10¹⁴ cations/cm²", "family": "thinner and thicker dipole layers between amorphous silica and largely crystalline hafnia", "design": {"dopant": "Dy", "codopant": null, "share": 50, "cations": 12}, "added_cations_1e14_per_cm2": {"Dy": 10.88}, "method": "Learned potentials made this structure. NEP89 quenched the two films, and PET-MAD relaxed them, and then, with every mass set to 25 u, melted the middle of the stack at 5000 K, held it at 3200 K for 4.5 ps, cooled it to 1400 K in 9 ps and then to 100 K, and relaxed it. r²SCAN in our DFT code at 500 eV (PAW, Γ point, dipole correction) then relaxed it for up to 12 steps, towards 0.12 eV/Å. Atoms tagged 0 stayed where the potentials put them, and those tagged 2 moved as one body. The undoped stacks' and crystalline oxides' values were calculated beforehand in our DFT code, with the same PAW files. A threshold shift is the vacuum step of a blank, which is the same stack with a layer of HfO₂, less this stack's. The learned potential is poor for open 4f shells, so it melted Y in place of Dy, and only the DFT relaxation tells the two apart. There Dy is trivalent, with its 4f electrons held in the core, so their levels are left out of the gap. The blank's layer has as many cations as this one. What HSE06 adds to the blank is taken from a blank with eight. No cell was tested for whether bonds still join the silica to the hafnia.", "check_against_measurements": "At this dose the method failed its check. With La, Al and Y, mean shifts from the blank were 0.37 V off, where predicting no shift gives 0.29, though the three came out in the measured order. From the stack with no layer, which wasn't the check's zero, they were 0.20 V off. The measured values were interpolated or scaled from other doses, and the other elements and quantities are unchecked at this one. Measured with Dy alone, in other stacks: about −0.25 V from a 1 nm cap, of which an unknown share reached the interface (Van Elshocht et al., Journal of Vacuum Science and Technology B 27, 209, 2009).", "limits": "There is no silicon channel, gate metal or fixed charge, and the layer was put at the interface by hand. The potentials have no explicit long-range electrostatics. PET-MAD's energies favour large dipoles more than r²SCAN's do, so it probably exaggerates differences between layers. The slab's free faces can set its gap. The melt's height is fixed by an assumed volume for each oxide, which the added thickness mostly repeats.", "note": "This is one small glass. Its step scatters from glass to glass by 0.6 to 1.2 V, depending on the layer, so only the mean of many is a prediction. A state's shares are as our DFT code divides it among the atoms, and another division would give other shares.", "caution": "Some of these results are doubtful; see the notes after them.", "zero_of_the_shifts": "The blank only adds HfO₂ to HfO₂, which should shift nothing, yet its vacuum step lies 0.41 ± 0.05 V from that of the stack with no layer, for an unknown cause. So the zero of these shifts is unsure by about that much, and those from the blank were mostly more negative than the measured ones.", "threshold_shift_of_all_cells_V": {"mean": -0.648, "standard_error": 0.07, "cells": 127, "mean_from_the_stack_with_no_layer": -0.243}, "r2SCAN": {"vacuum_step_hafnia_less_silica_eV": -0.467, "slab_gap_eV": 3.968, "highest_filled_state_shares": {"Si": 0.0, "O": 0.93, "Hf": 0.01, "Dy": 0.05}, "lowest_empty_state_shares": {"Si": 0.03, "O": 0.56, "Hf": 0.03, "Dy": 0.38}, "threshold_shift_V": -1.056, "largest_force_left_eV_per_angstrom": 0.228, "dopants": {"Dy": {"effective_coordination_number": 5.57, "oxygen_bond_angstrom": 2.274, "share_of_its_oxygens_on_Si": 0.29, "share_of_its_oxygens_on_Hf": 0.53}}, "Si_O_Si_bridges": 45, "oxygens_on_one_Si": 6, "O_O_bonds": 0}, "structure_from_the_learned_potentials": {"cell_angstrom": [10.5, 10.5, 30.0], "elements": "Si O O O O O O O O O Si Si O Si O O O O O Si O O Si Si Si O O Si O O O O O Si Si Si Si O O O Si O Si O O Si O Si O O O O O O O Si Si O O Si O Si Si O O Si O O O O O Si Hf Hf O Hf Hf O O O Hf O Hf O O O O O O O O O O O Hf Hf O O O O O O O O O O O Hf O O O Hf O Hf Hf O Hf O O Hf O Hf Hf O O Hf O O Hf O O Hf Hf O Hf O O O Hf O Hf O O Hf O O O Dy O Dy O Dy O O Dy Dy O Dy O Dy O O Dy O O O O Dy O Dy Dy O O Dy", "tags": "010010000000111110100001100110100011110101010110101010110010011000011110111212122212222222211122112221121221121212111212122211122111212111121221111111111111111111111111111111", "positions_angstrom": [[1.001, 0.464, 6.188], [1.044, 9.538, 10.025], [0.733, 9.462, 5.562], [10.414, 1.648, 5.847], [2.771, 8.909, 12.242], [9.079, 9.995, 8.526], [3.467, 5.588, 7.401], [7.79, 6.24, 5.2], [2.524, 7.428, 5.575], [0.857, 7.606, 7.513], [3.625, 1.691, 6.652], [9.263, 5.832, 5.783], [0.853, 0.167, 12.403], [4.206, 9.174, 12.997], [6.546, 1.953, 12.403], [8.39, 3.871, 12.089], [6.48, 5.684, 11.928], [1.061, 4.887, 7.75], [2.064, 1.824, 10.802], [0.24, 6.236, 8.143], [2.949, 3.075, 7.139], [9.174, 3.035, 7.88], [0.988, 7.881, 5.911], [7.827, 5.215, 11.255], [3.381, 2.68, 10.551], [4.939, 6.402, 5.252], [7.831, 2.153, 5.822], [0.562, 1.617, 11.556], [0.267, 6.434, 9.737], [4.55, 7.909, 7.332], [4.661, 1.826, 10.002], [6.599, 3.22, 7.88], [0.977, 0.293, 7.794], [2.572, 4.368, 8.013], [7.978, 2.299, 11.719], [0.078, 0.019, 9.114], [0.061, 6.571, 11.35], [7.249, 9.08, 10.391], [10.41, 6.859, 5.191], [5.338, 8.262, 12.132], [3.802, 6.824, 6.367], [7.804, 2.312, 10.098], [9.294, 2.764, 6.256], [7.895, 4.808, 9.663], [5.089, 1.95, 5.984], [5.712, 8.536, 10.576], [3.011, 3.953, 9.566], [7.906, 3.385, 8.857], [0.696, 2.77, 12.739], [3.947, 0.714, 7.885], [4.005, 2.928, 12.103], [9.305, 6.053, 7.407], [10.31, 1.28, 10.103], [6.349, 5.993, 7.362], [0.868, 5.544, 12.249], [5.017, 1.775, 12.866], [7.565, 9.588, 8.856], [6.233, 4.165, 5.425], [0.311, 8.07, 11.938], [6.339, 5.727, 5.756], [6.504, 0.295, 8.63], [4.959, 0.503, 9.11], [1.306, 9.29, 11.623], [2.498, 0.951, 5.74], [7.126, 8.416, 7.837], [6.422, 2.822, 6.293], [9.533, 4.225, 5.531], [8.96, 6.326, 11.595], [5.597, 7.214, 9.65], [9.757, 3.142, 15.424], [4.676, 9.658, 9.991], [5.906, 7.376, 8.067], [1.617, 2.806, 20.635], [8.568, 2.716, 20.721], [4.826, 5.168, 14.565], [8.625, 7.011, 24.381], [5.176, 7.944, 20.721], [1.621, 8.265, 22.796], [3.296, 9.436, 21.109], [1.624, 0.291, 22.991], [3.374, 9.678, 23.28], [5.124, 8.266, 22.798], [8.559, 6.257, 16.435], [10.377, 5.861, 24.804], [3.374, 3.054, 24.751], [8.624, 5.539, 22.995], [10.374, 8.301, 24.753], [5.122, 3.015, 22.795], [6.87, 3.053, 24.75], [6.873, 8.304, 24.756], [3.375, 0.614, 24.805], [1.483, 9.413, 19.198], [3.354, 4.115, 21.094], [9.938, 7.783, 16.327], [3.374, 4.426, 23.28], [10.374, 9.676, 23.283], [10.358, 6.895, 20.918], [3.574, 6.516, 17.091], [10.375, 3.053, 24.749], [6.873, 0.614, 24.809], [1.624, 3.016, 22.795], [6.916, 9.415, 21.057], [10.391, 4.165, 21.124], [3.375, 5.864, 24.807], [5.055, 9.308, 19.266], [8.623, 8.266, 22.798], [5.126, 0.29, 22.991], [10.357, 0.204, 19.526], [3.384, 6.948, 20.787], [5.123, 5.54, 22.992], [8.681, 3.985, 19.18], [6.874, 9.676, 23.285], [5.236, 4.152, 19.094], [1.626, 7.011, 24.378], [5.028, 2.788, 20.606], [6.99, 7.625, 16.16], [6.718, 0.165, 19.366], [8.623, 0.289, 22.996], [3.487, 3.353, 16.703], [5.125, 1.761, 24.378], [6.946, 6.855, 20.982], [8.624, 1.762, 24.38], [5.123, 7.011, 24.381], [6.872, 5.865, 24.805], [8.588, 1.364, 19.002], [3.252, 0.082, 19.33], [6.902, 4.15, 21.126], [10.375, 0.614, 24.805], [1.625, 1.763, 24.378], [8.631, 6.635, 19.031], [10.306, 9.439, 21.137], [1.613, 8.013, 20.663], [6.872, 4.427, 23.28], [10.352, 1.625, 20.933], [10.375, 4.427, 23.279], [3.285, 1.622, 20.757], [6.787, 1.647, 20.806], [5.439, 6.762, 18.963], [8.631, 8.015, 20.661], [1.627, 5.541, 22.988], [10.34, 5.418, 19.435], [3.37, 8.305, 24.75], [8.623, 3.015, 22.796], [6.95, 5.404, 19.461], [6.505, 10.281, 17.313], [5.009, 1.374, 18.976], [1.826, 1.958, 15.201], [10.46, 1.274, 14.437], [3.562, 10.107, 17.33], [3.042, 3.682, 14.206], [1.477, 4.951, 15.199], [8.427, 9.372, 16.806], [8.306, 5.729, 14.573], [1.429, 6.712, 18.934], [4.65, 1.375, 16.53], [3.39, 5.504, 19.209], [4.568, 0.228, 12.677], [4.946, 8.357, 17.112], [7.266, 5.041, 17.367], [6.165, 6.616, 13.824], [1.446, 1.441, 18.893], [4.692, 2.118, 14.392], [1.271, 3.271, 16.844], [1.523, 4.095, 19.047], [10.276, 5.224, 17.297], [8.686, 9.365, 19.036], [6.344, 2.683, 16.546], [5.233, 4.628, 16.622], [4.504, 8.589, 14.466], [1.385, 6.698, 16.629], [8.327, 2.688, 17.085], [9.165, 1.421, 12.347], [9.367, 0.651, 16.243], [10.081, 4.569, 13.702]]}, "structure_after_r2SCAN": {"cell_angstrom": [10.5, 10.5, 30.0], "elements": "Si O O O O O O O O O Si Si O Si O O O O O Si O O Si Si Si O O Si O O O O O Si Si Si Si O O O Si O Si O O Si O Si O O O O O O O Si Si O O Si O Si Si O O Si O O O O O Si Hf Hf O Hf Hf O O O Hf O Hf O O O O O O O O O O O Hf Hf O O O O O O O O O O O Hf O O O Hf O Hf Hf O Hf O O Hf O Hf Hf O O Hf O O Hf O O Hf Hf O Hf O O O Hf O Hf O O Hf O O O Dy O Dy O Dy O O Dy Dy O Dy O Dy O O Dy O O O O Dy O Dy Dy O O Dy", "tags": "010010000000111110100001100110100011110101010110101010110010011000011110111212122212222222211122112221121221121212111212122211122111212111121221111111111111111111111111111111", "positions_angstrom": [[1.001, 0.464, 6.188], [0.921, 9.433, 9.952], [0.733, 9.462, 5.562], [10.414, 1.648, 5.847], [2.728, 8.939, 12.007], [9.079, 9.995, 8.526], [3.467, 5.588, 7.401], [7.79, 6.24, 5.2], [2.524, 7.428, 5.575], [0.857, 7.606, 7.513], [3.625, 1.691, 6.652], [9.263, 5.832, 5.783], [0.788, 0.16, 12.251], [4.032, 9.348, 12.885], [6.201, 2.085, 12.273], [8.105, 3.843, 12.1], [6.517, 5.96, 11.726], [1.061, 4.887, 7.75], [2.165, 1.688, 10.541], [0.24, 6.236, 8.143], [2.949, 3.075, 7.139], [9.174, 3.035, 7.88], [0.988, 7.881, 5.911], [7.804, 5.223, 11.219], [3.391, 2.707, 10.38], [4.939, 6.402, 5.252], [7.831, 2.153, 5.822], [0.735, 1.583, 11.337], [0.306, 6.404, 9.741], [4.55, 7.909, 7.332], [4.725, 1.957, 9.871], [6.599, 3.22, 7.88], [0.977, 0.293, 7.794], [2.572, 4.368, 8.013], [7.73, 2.262, 11.754], [0.047, -0.011, 9.074], [0.199, 6.435, 11.361], [7.247, 9.091, 10.388], [10.41, 6.859, 5.191], [5.286, 8.483, 12.134], [3.802, 6.824, 6.367], [7.767, 2.309, 10.104], [9.294, 2.764, 6.256], [7.936, 4.819, 9.635], [5.089, 1.95, 5.984], [5.688, 8.611, 10.568], [2.952, 4.024, 9.548], [7.906, 3.385, 8.857], [0.454, 2.755, 12.379], [3.947, 0.714, 7.885], [3.785, 3.092, 11.903], [9.305, 6.053, 7.407], [10.274, 1.249, 10.062], [6.349, 5.993, 7.362], [1.056, 5.42, 12.236], [4.709, 2.008, 12.806], [7.565, 9.588, 8.856], [6.233, 4.165, 5.425], [0.342, 7.956, 11.956], [6.339, 5.727, 5.756], [6.504, 0.295, 8.63], [4.98, 0.557, 9.092], [1.22, 9.236, 11.533], [2.498, 0.951, 5.74], [7.126, 8.416, 7.837], [6.422, 2.822, 6.293], [9.533, 4.225, 5.531], [9.132, 6.07, 11.679], [5.525, 7.298, 9.639], [9.364, 3.096, 15.081], [4.67, 9.769, 10.026], [5.906, 7.376, 8.067], [1.028, 3.004, 20.134], [7.954, 2.897, 20.22], [4.336, 5.412, 14.147], [8.003, 7.236, 23.843], [4.574, 8.169, 20.198], [0.999, 8.49, 22.259], [2.661, 9.661, 20.582], [1.002, 0.515, 22.454], [2.752, 9.902, 22.743], [4.502, 8.49, 22.261], [8.055, 6.563, 16.193], [9.755, 6.086, 24.267], [2.752, 3.279, 24.214], [8.002, 5.763, 22.457], [9.752, 8.526, 24.216], [4.5, 3.24, 22.258], [6.248, 3.278, 24.213], [6.251, 8.528, 24.218], [2.753, 0.839, 24.267], [0.89, 9.644, 18.631], [2.758, 4.337, 20.574], [9.405, 8.071, 15.918], [2.752, 4.651, 22.743], [9.752, 9.901, 22.745], [9.738, 7.124, 20.426], [2.98, 6.737, 16.63], [9.753, 3.278, 24.212], [6.251, 0.839, 24.272], [1.002, 3.241, 22.258], [6.326, 9.652, 20.524], [9.793, 4.371, 20.637], [2.753, 6.088, 24.27], [4.462, 9.546, 18.766], [8.001, 8.49, 22.261], [4.504, 0.515, 22.453], [9.78, 0.466, 18.703], [2.771, 7.195, 20.241], [4.501, 5.765, 22.454], [8.085, 4.261, 18.76], [6.252, 9.901, 22.747], [4.682, 4.397, 18.622], [1.004, 7.235, 23.841], [4.422, 3.008, 20.105], [6.512, 7.859, 15.688], [6.121, 0.41, 18.841], [8.001, 0.514, 22.458], [2.98, 3.53, 16.556], [4.503, 1.986, 23.841], [6.364, 7.096, 20.482], [8.002, 1.986, 23.843], [4.501, 7.236, 23.843], [6.25, 6.089, 24.267], [7.873, 1.654, 18.458], [2.654, 0.296, 18.828], [6.288, 4.362, 20.629], [9.753, 0.838, 24.268], [1.003, 1.988, 23.841], [8.049, 6.89, 18.489], [9.667, 9.691, 20.51], [0.984, 8.271, 20.127], [6.25, 4.652, 22.742], [9.753, 1.846, 20.209], [9.753, 4.652, 22.742], [2.694, 1.834, 20.275], [6.162, 1.854, 20.324], [4.852, 6.992, 18.467], [8.044, 8.303, 20.122], [1.005, 5.766, 22.451], [9.757, 5.637, 18.999], [2.748, 8.529, 24.213], [8.001, 3.24, 22.259], [6.342, 5.645, 19.012], [5.902, 10.498, 16.766], [4.4, 1.598, 18.477], [1.532, 2.186, 14.793], [10.201, 1.262, 14.262], [2.966, 10.287, 16.839], [2.513, 4.054, 13.715], [0.985, 5.082, 14.952], [7.872, 9.696, 16.276], [7.93, 5.796, 14.372], [0.816, 6.933, 18.444], [4.115, 1.548, 16.177], [2.813, 5.715, 18.696], [4.25, 0.443, 12.706], [4.379, 8.544, 16.64], [6.686, 5.258, 16.927], [5.89, 6.745, 13.645], [0.979, 1.703, 18.326], [4.278, 2.568, 14.214], [0.839, 3.327, 16.534], [0.918, 4.344, 18.602], [9.664, 5.383, 16.85], [8.014, 9.606, 18.442], [5.904, 2.84, 16.218], [4.706, 4.699, 16.181], [4.144, 8.757, 14.347], [0.837, 6.911, 16.219], [7.841, 3.174, 16.751], [8.64, 1.272, 12.591], [9.44, 0.713, 16.428], [9.702, 4.65, 13.612]]}, "notes_on_the_results": {"known_limit": "Where our DFT code holds a lanthanide's 4f shell in the core, it uses pslibrary's PAW files with an added f projector. That projector was set by agreement with VASP, so a repeat in VASP isn't wholly independent. "}, "run_times": ["melt and quench of 2 cells with the learned potential PET-MAD, 64 runs (174 atoms): 2,479 to 5,408 s each on 4 vCPUs (AMD EPYC, Intel Xeon).", "r²SCAN relaxation in our DFT code, 127 runs (174 atoms): 151 to 1,354 s each on 16 vCPUs (AMD EPYC, Intel Xeon).", "HSE06 single point in our DFT code, 4 runs (174 atoms): 646 to 1,273 s each on 16 vCPUs (AMD EPYC, Intel Xeon)."]}